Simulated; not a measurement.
{"series": "A free film of a compound in the phase polar orthorhombic (Pca2₁) with (011) faces, 8 layers of cations thick, at -3% biaxial strain, bare", "what_changes": "the compound", "about": "These values are gathered from the members' own records, and the series may have further members that aren't given here. A pair of members is compared in the methods that have both. The methods disagree on it if two put it in opposite orders, each by more than any stated margin, and it's otherwise too close to tell if one is within that margin. Signs are counted likewise. A percentage is null where the mean size is within the margin. Agreement between methods doesn't show that they're right.", "quantities": [{"quantity": "the film's energy over the compound's usual crystal, in meV per cation", "methods_and_checks": ["Single points, in VASP unless another code is named, on r²SCAN+rVV10 structures that the learned potential PET-MAD searched, at 0 K with static nuclei. One-shot HSE06 is HSE06's energy and levels on r²SCAN+rVV10's orbitals, without self-consistency. r²SCAN+rVV10's bare surface energies, as means over Wulff shapes, against 17 measured on oxides, nearly all by calorimetry on powders: 28% off on average (our mark is 25%), and 7 are too large in size; the changes between them are 79% off (mark 50%), and 37 of 49 go the right way. This missed our marks. The measurements disagree too: monoclinic ZrO2 has 3.45 J/m² by its heat of solution (Radha et al., 2009), and 1.93 by that of adsorbing water (Drazin and Castro, 2015). r²SCAN+rVV10's shifts of the outer atoms, against 18 from diffraction on TiO2, Al2O3, MgO and ZnO: 64% off on average (our mark is 40%), and 12 are too large in size; 16 of 18 have the right sign. This missed our marks. A search with twice the effort, from another seed, found a lower form, by over 0.02 J/m², in 0 of 40 bare films that keep their phase. The largest gain was 0.00 J/m², or 0% of their mean surface energy. The records give the forms so found, but a film with no such start may have missed as much."], "members": [{"member": "HfO2", "note": "A film that we count as having left this phase is 0.83 J/m² lower in r²SCAN+rVV10. Its faces have over 11 μC/cm² of uncancelled charge. Any faces with which it leaves its phase are passed over, so its faces needn't be those that it has at other thicknesses.", "r²SCAN+rVV10": 807.4, "r²SCAN": 757.2, "PBEsol": 706.7, "LDA": 743.4, "one-shot HSE06": 714.9, "HSE06": 712.7}, {"member": "ZrO2", "note": "A film that we count as having left this phase is 0.80 J/m² lower in r²SCAN+rVV10. Its faces have over 11 μC/cm² of uncancelled charge. Any faces with which it leaves its phase are passed over, so its faces needn't be those that it has at other thicknesses.", "r²SCAN+rVV10": 735.8, "r²SCAN": 688.4, "PBEsol": 640.4, "LDA": 680.0, "one-shot HSE06": 655.1, "HSE06": 655.2}, {"member": "Hf0.5Zr0.5O2", "note": "A film that we count as having left this phase is 0.79 J/m² lower in r²SCAN+rVV10. Its faces have over 11 μC/cm² of uncancelled charge. Any faces with which it leaves its phase are passed over, so its faces needn't be those that it has at other thicknesses.", "r²SCAN+rVV10": 765.0, "r²SCAN": 716.0, "PBEsol": 668.3, "LDA": 706.4, "one-shot HSE06": 679.0, "HSE06": 677.7}], "agreement": {"margin": 3.0, "all methods": {"on_each_member's_sign": {"agree": 3, "disagree": 0}, "on_each_pair's_order": {"agree": 3, "disagree": 0}}, "r²SCAN against r²SCAN+rVV10": {"on_each_member's_sign": {"agree": 3, "disagree": 0}, "on_each_pair's_order": {"agree": 3, "disagree": 0}, "mean_difference": -48.9, "mean_absolute_difference_as_percent_of_the_mean_size": 6.4, "mean_absolute_difference_in_changes_between_members_as_percent_of_their_mean_size": 3.9}, "PBEsol against r²SCAN+rVV10": {"on_each_member's_sign": {"agree": 3, "disagree": 0}, "on_each_pair's_order": {"agree": 3, "disagree": 0}, "mean_difference": -97.6, "mean_absolute_difference_as_percent_of_the_mean_size": 12.7, "mean_absolute_difference_in_changes_between_members_as_percent_of_their_mean_size": 7.4}, "LDA against r²SCAN+rVV10": {"on_each_member's_sign": {"agree": 3, "disagree": 0}, "on_each_pair's_order": {"agree": 3, "disagree": 0}, "mean_difference": -59.5, "mean_absolute_difference_as_percent_of_the_mean_size": 7.7, "mean_absolute_difference_in_changes_between_members_as_percent_of_their_mean_size": 11.5}, "one-shot HSE06 against r²SCAN+rVV10": {"on_each_member's_sign": {"agree": 3, "disagree": 0}, "on_each_pair's_order": {"agree": 3, "disagree": 0}, "mean_difference": -86.4, "mean_absolute_difference_as_percent_of_the_mean_size": 11.2, "mean_absolute_difference_in_changes_between_members_as_percent_of_their_mean_size": 16.5}, "HSE06 against r²SCAN+rVV10": {"on_each_member's_sign": {"agree": 3, "disagree": 0}, "on_each_pair's_order": {"agree": 3, "disagree": 0}, "mean_difference": -87.5, "mean_absolute_difference_as_percent_of_the_mean_size": 11.4, "mean_absolute_difference_in_changes_between_members_as_percent_of_their_mean_size": 19.7}}}, {"quantity": "the film's gap, in eV", "methods_and_checks": ["Single points, in VASP unless another code is named, on r²SCAN+rVV10 structures that the learned potential PET-MAD searched, at 0 K with static nuclei. One-shot HSE06 is HSE06's energy and levels on r²SCAN+rVV10's orbitals, without self-consistency. The crystals' ionisation energies in HSE06, one-shot or self-consistent, against 9 from photoemission on oxides and GaN: 7% off on average (our mark is 10%), and 3 are too large in size; the changes between them are 71% off (mark 50%), and 24 of 27 go the right way. This missed our marks. A search with twice the effort, from another seed, found a lower form, by over 0.02 J/m², in 0 of 40 bare films that keep their phase. The largest gain was 0.00 J/m², or 0% of their mean surface energy. The records give the forms so found, but a film with no such start may have missed as much. One-shot gaps are wider than self-consistent ones by 10% in TiO2, 32% in CeO2, and within 5% of them in our other compounds that had both."], "members": [{"member": "HfO2", "note": "A film that we count as having left this phase is 0.83 J/m² lower in r²SCAN+rVV10. Its faces have over 11 μC/cm² of uncancelled charge. Any faces with which it leaves its phase are passed over, so its faces needn't be those that it has at other thicknesses.", "r²SCAN+rVV10": 1.89, "one-shot HSE06": 3.11, "HSE06": 2.86}, {"member": "ZrO2", "note": "A film that we count as having left this phase is 0.80 J/m² lower in r²SCAN+rVV10. Its faces have over 11 μC/cm² of uncancelled charge. Any faces with which it leaves its phase are passed over, so its faces needn't be those that it has at other thicknesses.", "r²SCAN+rVV10": 1.86, "one-shot HSE06": 3.05, "HSE06": 2.72}, {"member": "Hf0.5Zr0.5O2", "note": "A film that we count as having left this phase is 0.79 J/m² lower in r²SCAN+rVV10. Its faces have over 11 μC/cm² of uncancelled charge. Any faces with which it leaves its phase are passed over, so its faces needn't be those that it has at other thicknesses.", "r²SCAN+rVV10": 1.84, "one-shot HSE06": 3.05, "HSE06": 2.76}], "agreement": {"margin": 0.05, "all methods": {"on_each_member's_sign": {"agree": 3, "disagree": 0}, "on_each_pair's_order": {"agree": 0, "disagree": 0, "too_close_to_tell": 3}}, "one-shot HSE06 against r²SCAN+rVV10": {"on_each_member's_sign": {"agree": 3, "disagree": 0}, "on_each_pair's_order": {"agree": 0, "disagree": 0, "too_close_to_tell": 3}, "mean_difference": 1.21, "mean_absolute_difference_as_percent_of_the_mean_size": 64.8, "mean_absolute_difference_in_changes_between_members_as_percent_of_their_mean_size": null}, "HSE06 against r²SCAN+rVV10": {"on_each_member's_sign": {"agree": 3, "disagree": 0}, "on_each_pair's_order": {"agree": 0, "disagree": 0, "too_close_to_tell": 3}, "mean_difference": 0.917, "mean_absolute_difference_as_percent_of_the_mean_size": 49.2, "mean_absolute_difference_in_changes_between_members_as_percent_of_their_mean_size": null}}}, {"quantity": "the vacuum's level beside the polarisation's negative face, over that beside its positive one, in eV", "methods_and_checks": ["Single points, in VASP unless another code is named, on r²SCAN+rVV10 structures that the learned potential PET-MAD searched, at 0 K with static nuclei. One-shot HSE06 is HSE06's energy and levels on r²SCAN+rVV10's orbitals, without self-consistency. It hasn't been checked against measurements. A search with twice the effort, from another seed, found a lower form, by over 0.02 J/m², in 0 of 40 bare films that keep their phase. The largest gain was 0.00 J/m², or 0% of their mean surface energy. The records give the forms so found, but a film with no such start may have missed as much."], "members": [{"member": "HfO2", "note": "A film that we count as having left this phase is 0.83 J/m² lower in r²SCAN+rVV10. Its faces have over 11 μC/cm² of uncancelled charge. Any faces with which it leaves its phase are passed over, so its faces needn't be those that it has at other thicknesses.", "r²SCAN+rVV10": 1.51, "r²SCAN": 1.51, "PBEsol": 1.26, "LDA": 1.25}, {"member": "ZrO2", "note": "A film that we count as having left this phase is 0.80 J/m² lower in r²SCAN+rVV10. Its faces have over 11 μC/cm² of uncancelled charge. Any faces with which it leaves its phase are passed over, so its faces needn't be those that it has at other thicknesses.", "r²SCAN+rVV10": 1.27, "r²SCAN": 1.26, "PBEsol": 1.05, "LDA": 1.08}, {"member": "Hf0.5Zr0.5O2", "note": "A film that we count as having left this phase is 0.79 J/m² lower in r²SCAN+rVV10. Its faces have over 11 μC/cm² of uncancelled charge. Any faces with which it leaves its phase are passed over, so its faces needn't be those that it has at other thicknesses.", "r²SCAN+rVV10": 1.44, "r²SCAN": 1.43, "PBEsol": 1.2, "LDA": 1.22}], "agreement": {"margin": 0.05, "all methods": {"on_each_member's_sign": {"agree": 3, "disagree": 0}, "on_each_pair's_order": {"agree": 2, "disagree": 0, "too_close_to_tell": 1}}, "r²SCAN against r²SCAN+rVV10": {"on_each_member's_sign": {"agree": 3, "disagree": 0}, "on_each_pair's_order": {"agree": 3, "disagree": 0}, "mean_difference": -0.00667, "mean_absolute_difference_as_percent_of_the_mean_size": 0.5, "mean_absolute_difference_in_changes_between_members_as_percent_of_their_mean_size": 4.2}, "PBEsol against r²SCAN+rVV10": {"on_each_member's_sign": {"agree": 3, "disagree": 0}, "on_each_pair's_order": {"agree": 3, "disagree": 0}, "mean_difference": -0.237, "mean_absolute_difference_as_percent_of_the_mean_size": 16.8, "mean_absolute_difference_in_changes_between_members_as_percent_of_their_mean_size": 12.5}, "LDA against r²SCAN+rVV10": {"on_each_member's_sign": {"agree": 3, "disagree": 0}, "on_each_pair's_order": {"agree": 2, "disagree": 0, "too_close_to_tell": 1}, "mean_difference": -0.223, "mean_absolute_difference_as_percent_of_the_mean_size": 15.9, "mean_absolute_difference_in_changes_between_members_as_percent_of_their_mean_size": 29.2}}}, {"quantity": "the polar shift in the film's middle, as a percentage of the crystal's", "methods_and_checks": ["Single points, in VASP unless another code is named, on r²SCAN+rVV10 structures that the learned potential PET-MAD searched, at 0 K with static nuclei. One-shot HSE06 is HSE06's energy and levels on r²SCAN+rVV10's orbitals, without self-consistency. It hasn't been checked against measurements. A search with twice the effort, from another seed, found a lower form, by over 0.02 J/m², in 0 of 40 bare films that keep their phase. The largest gain was 0.00 J/m², or 0% of their mean surface energy. The records give the forms so found, but a film with no such start may have missed as much."], "members": [{"member": "HfO2", "note": "A film that we count as having left this phase is 0.83 J/m² lower in r²SCAN+rVV10. Its faces have over 11 μC/cm² of uncancelled charge. Any faces with which it leaves its phase are passed over, so its faces needn't be those that it has at other thicknesses.", "r²SCAN+rVV10": 68.0}, {"member": "ZrO2", "note": "A film that we count as having left this phase is 0.80 J/m² lower in r²SCAN+rVV10. Its faces have over 11 μC/cm² of uncancelled charge. Any faces with which it leaves its phase are passed over, so its faces needn't be those that it has at other thicknesses.", "r²SCAN+rVV10": 69.0}, {"member": "Hf0.5Zr0.5O2", "note": "A film that we count as having left this phase is 0.79 J/m² lower in r²SCAN+rVV10. Its faces have over 11 μC/cm² of uncancelled charge. Any faces with which it leaves its phase are passed over, so its faces needn't be those that it has at other thicknesses.", "r²SCAN+rVV10": 69.0}]}]}